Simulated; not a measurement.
{"formula": "PdBiSb", "space_group": "P2_13", "property": "electric field gradients and quadrupole couplings", "method": {"name": "r²SCAN", "program": "our DFT code", "known_error": "In our tests on 74 crystals, 83 quadrupole couplings of various elements lay typically 10% from the measured ones, and within 25% four times in five, though small ones can be far off."}, "notes": ["The gradients are for atoms at rest. Vzz is the tensor's principal value of largest size. A coupling is the size of eQVzz/h, for the isotope's tabulated quadrupole moment Q (Stone, IAEA, INDC(NDS)-0833, 2021, and for Bi arXiv:2503.19488). The gradients are calculated with harder PAW data than usual, which can change the gradients at elements other than Bi by about a tenth.", "Spin–orbit coupling is left out, which can move the gradients at and beside Bi and Sb. In our tests it moved some heavy elements' by next to nothing, and Bi's in Bi₂Se₃ by over half.", "The gradient at Pd is what is left of large parts that cancel. In our repeats of gradients over 0.3 × 10²¹ V/m² that passed our other checks, our DFT code's and VASP's sizes differed by over a quarter at 3 of 36 sites of Pd and 12 of 55 of Pt."], "caution": "Some of these results are doubtful; see the notes after them.", "structure": {"cell": {"a": 6.653}, "sites": [["Pd", "4a", 0.2589, 0.2589, 0.2589], ["Bi", "4a", 0.6205, 0.6205, 0.6205], ["Sb", "4a", 0.8771, 0.8771, 0.8771]], "relaxed_in": "r²SCAN", "starting_structure": "a calculated one from the Open Quantum Materials Database"}, "values": {"sites": {"Pd": {"Vzz_1e21_V_per_m2": -0.98, "asymmetry": 0.0, "isotope": "105Pd", "quadrupole_coupling_size_MHz": 15.6, "highest_NQR_line_MHz": 4.67}, "Bi": {"Vzz_1e21_V_per_m2": 12.6, "asymmetry": 0.0, "Vzz_axis": "along ⟨111⟩ (towards a neighbouring Sb)", "isotope": "209Bi", "quadrupole_coupling_size_MHz": 128, "highest_NQR_line_MHz": 21.4}, "Sb": {"Vzz_1e21_V_per_m2": 2.97, "asymmetry": 0.0, "isotope": "121Sb", "quadrupole_coupling_size_MHz": 39.0, "highest_NQR_line_MHz": 11.7}}}, "ground_state": {"method": "r²SCAN", "program": "our DFT code", "energy_above_hull_meV_per_atom": 25, "magnetic_order": "none"}, "notes_on_the_results": {"notes": ["Among the atoms of Bi, Vzz lies along 4 different directions.", "By Löwdin's projections, Bi's p orbital along the axis of Vzz holds 0.95 electrons, and the two across it 1.08 each on average. These counts move charge from anions to cations, so they compare only between sites with like neighbours, and to about 0.03 electron. In our tests an imbalance of under 0.2 electron followed the gradient poorly.", "At Pd and Sb, a coarser mesh of k-points may change the gradient by up to a quarter, or by 0.04 × 10²¹ V/m² where it is small.", "The remaining notes are on the crystal's structure and ground state.", "Learned potentials relaxed some other structures of this formula and put them higher, and DFT didn't calculate them, so one may still be lower."]}, "run_times": {"this_property": ["Our DFT code, r²SCAN single point with electric field gradients (12 atoms, 686 k-points, 800 eV cutoff): 53 s on 16 vCPUs (Intel Xeon).", "Our DFT code, r²SCAN single point with electric field gradients (12 atoms, 432 k-points, 800 eV cutoff): 2.6 min on 4 vCPUs (Intel Xeon).", "Our DFT code, r²SCAN single point (12 atoms, 432 k-points): 67 s on 4 vCPUs (Intel Xeon).", "Together these used 29 vCPU-minutes."]}}